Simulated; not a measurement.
{"formula": "Ba2Y2O5", "space_group": "C2/m", "property": "point defect", "of": {"defect": "Ba on Y's site"}, "method": {"name": "DD-RSH-CAM supercell at one k-point, with the atoms held where r²SCAN left them after a search in PBEsol, and corrected for its size", "program": "VASP 6.6.1, with our DFT code for the band gap and the permittivities, and pydefect 0.10.1 for the correction", "known_error": "This sort of defect wasn't checked systematically, but donors' levels deeper than 0.1 eV were 0.4 eV from measured ones on average, and anion vacancies' 0.2 eV."}, "notes": ["Charges from +1 to −1 were calculated, in a supercell of 72 atoms whose images lie 11.1 Å apart. There, at one mean-value k-point, away from Γ, VASP relaxed ten defect structures with PBEsol, and then, with r²SCAN, the best at each charge that the defect held. A relaxation stops, often at its first step in the second functional, once it is predicted to gain under 4 meV more in the first or 8 meV in the second, and that gain is counted. One that runs out of steps may have up to 50 meV left. The size correction (after Kumagai and Oba) uses a static permittivity of 13.9 to 19.9 by axis.", "This Ba has no valence electron left to give once the defect's charge is −1, so at +1 the further holes are on the host's atoms. Only the nearest neighbours are listed, so longer bonds may be left out.", "The remaining notes are on the crystal's structure and ground state.", "The gap in r²SCAN is typically 20 to 30% too narrow, by our tests."], "caution": "Some of these results are doubtful; see the notes after them.", "values": {"host_band_gap_eV": 5.71, "stable_charges": [1, 0, -1], "further_charges_may_be_stable": true, "transition_levels": [{"charges": "+1/0", "above_valence_band_eV": 0.78, "below_conduction_band_eV": 4.94}, {"charges": "0/-1", "above_valence_band_eV": 2.13, "below_conduction_band_eV": 3.58}]}, "structure": {"cell": {"a": 12.346, "b": 4.299, "c": 7.082, "beta": 123.71}, "sites": [["Ba", "4i", 0.3702, 0, 0.0214], ["Y", "4i", 0.1125, 0, 0.4132], ["O", "2a", 0, 0, 0], ["O", "4i", 0.1133, 0, 0.7265], ["O", "4i", 0.3442, 0, 0.6188]], "relaxed_in": "r²SCAN", "starting_structure": "a calculated one from the Alexandria database"}, "ground_state": {"method": "r²SCAN", "program": "our DFT code", "energy_above_hull_meV_per_atom": 56, "magnetic_order": "none"}, "notes_on_the_results": {"notes": ["VASP then ran DD-RSH-CAM on three of the defect's structures and on the perfect cell, with the atoms held. Those are the states that were stable in r²SCAN or might become so, and the hybrid hasn't tested any other charge. The valence-band top is the perfect cell's highest level, moved by r²SCAN's step from its k-point to the true top, and the gap of 5.7 eV is DD-RSH-CAM's by our DFT code. DD-RSH-CAM's share of exact exchange falls from 100% at short range to 26% at long range, which is the inverse of the crystal's electronic permittivity, and is half way between at 0.4 Å.", "As the Fermi level rises through the gap, the defect's charge goes from +1 to 0, then −1. (+1/0) lies 0.78 eV above the valence-band top and 4.94 eV below the conduction-band bottom. (0/−1) lies 2.13 eV above the valence-band top and 3.58 eV below the conduction-band bottom.", "Counting from the valence-band top, the study from r²SCAN's energies, in HSE06's gap of 4.3 eV, has (0/−1) at 1.32 eV. That puts (0/−1) 3.03 eV below HSE06's conduction-band bottom. That study's energy at a charge of 0 isn't plain r²SCAN's, whose self-interaction tends to spread a carrier. The trapped hole's energy is taken from its orbital, as calculated in the same structure without that carrier.", "At a charge of −1, it has 6 O at 2.50 to 2.69 Å, where Y had 6 O at 2.21 to 2.45 Å. At a charge of 0, with one unpaired electron and 87% of the atoms' spin on two O, it has 6 O at 2.51 to 2.74 Å, where Y had 6 O at 2.21 to 2.45 Å. At a charge of +1, it has 6 O at 2.48 to 2.62 Å, where Y had 6 O at 2.21 to 2.45 Å, and lies 0.3 Å off the site, and one O atom has moved 0.9 Å off its site, and two O have formed a bond of 1.54 Å.", "At a charge of +1, DD-RSH-CAM leaves a force of 1.2 eV/Å, net of any in the perfect cell, on an atom, so that state might gain up to some tenths of an eV by relaxing. With self-interaction taken out, the study in r²SCAN traps a hole 1.32 eV from the valence-band top, at a charge of 0. Methods can differ by half an eV or more on such a carrier, even on one structure.", "No starting structure put a second hole into the first one's distortion, so a state with two may lie lower than any here, which would deepen its level or add one.", "In the study in r²SCAN, the last hole at a charge of +1 is bound hardly more deeply, if at all, than one that traps itself in the perfect crystal, which gains 0.54 eV with its self-interaction avoided. So it may belong or pass to the host, and that charge may not be stable. In our tests on nine oxides of Zn, Cd or main-group metals, DD-RSH-CAM's gap was always wider than the measured one, by 0.7 eV on average. So this gap may be too wide, and levels may lie nearer one edge or both than is given.", "The remaining notes are on the crystal's structure and ground state.", "Another structure of this formula, one built by analogy in space group Pbam, lies 5 meV per atom below the crystal."]}, "run_times": {"this_property": ["Our DFT code, r²SCAN DFPT permittivity and Born charges with their ground state (9 atoms, 72 k-points, further k-points of its own for the field's response): 11 s on 16 vCPUs (AMD EPYC).", "Our DFT code, RPA@r²SCAN dielectric matrix at one q-point with its ground state (9 atoms, 4 k-points, 652 empty bands, 150 eV screening cutoff): 9 s on 16 vCPUs (AMD EPYC).", "Our DFT code, DD-RSH-CAM single point (9 atoms, 36 k-points): 30 s on 16 vCPUs (AMD EPYC).", "Our DFT code, DD-RSH-CAM's screened stand-in single point with band energies (9 atoms, 36 k-points, bands at 3 k-points): 23 s on 16 vCPUs (AMD EPYC).", "Our DFT code, r²SCAN single point (9 atoms, 72 k-points): 7 s on 4 vCPUs (Intel Xeon Platinum 8488C).", "Our DFT code, HSE06 single point with band energies (9 atoms, 36 k-points, bands at 3 k-points): 29 s on 16 vCPUs (AMD EPYC).", "Our DFT code, r²SCAN single point with band energies (9 atoms, 135 k-points, bands at 4 k-points): 6 s on 4 vCPUs (AMD EPYC 9R45).", "Our DFT code, r²SCAN DFPT Γ-point phonons, permittivity and Born charges with their ground state (9 atoms, 72 k-points, further k-points of its own for the field's response): 19 s on 16 vCPUs (AMD EPYC).", "pydefect, finite-size charge corrections, 17 runs: 2 to 3 s each on 4 vCPUs, summing to 37 s.", "Its runs, timed or not, include those on the perfect crystal, and the semilocal search for the defect's structures."]}}